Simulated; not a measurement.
{"property": "XPS core-level shifts at a defect", "host": "zircon, ZrSiO₄", "formula": "ZrSiO4", "space_group": "I4_1/amd", "defect": "La on a site of Zr next to P on a site of Si", "symbol": "La_Zr–P_Si(-2)", "charge": -2, "series": ["Core-level shifts of P in zircon, ZrSiO₄", "Core-level shifts of the host's atoms around a guest on a site of Zr next to P on a site of Si in zircon, ZrSiO₄"], "method": "Every value is calculated by DFT, and not measured, in the plane-wave PAW program VASP 6.6.1. The cell has 180 sites, on a lattice from r²SCAN in our DFT code, with one mean-value k-point, a cutoff of 410 eV and the PAW files La, O, P_GW, Si_GW and Zr_sv. The start is the lowest state of this charge in an earlier search of many sites, shapes and spins, in r²SCAN and HSE06. Its relaxation is in the meta-GGA r²SCAN, as a closed shell. That state's bonds, charges and core levels are used to choose at most three atoms, within 5.5 Å of the defect. On that structure, r²SCAN, the screened hybrid HSE06 and the GGA PBEsol give each one's binding energy as the difference of two total energies (ΔSCF), without and with a whole core hole. Its electron leaves the cell, the valence electrons relax, and the atoms and the other core electrons are held. The hole has no spin, and there is no spin–orbit coupling. Such an energy holds a constant of the PAW file, so only its shift is given, from a reference in the same supercell. Our own code aligns each cell with the perfect one by its far atoms' core levels, and takes out the potential of a charged defect's images, as Kumagai and Oba's point charges (Phys. Rev. B 89, 195205) in the crystal's calculated static permittivity. Bader charges are from critic2, with the smooth valence density summed in the whole density's basins, so they can differ from all-electron ones. The warm-ups start from neutral atoms' density, which in a charged cell draws a harmless warning from VASP's mixer (BRMIX).", "definitions": "A positive shift is to a higher binding energy. It's that between two peaks of one sample, with one Fermi level, in the limit of few defects. A defect that moves the Fermi level also moves all the peaks together, which isn't counted. A charged defect's own potential is counted, with no screening by free carriers or by a nearby defect of the other sign. The initial-state part is from the Kohn–Sham core level in the ground state, and the screening part is the rest, which is negative where the electrons screen the hole better than at the reference. The final state is the one that an SCF with a closed shell reached, and there are no satellites, widths or intensities. Few atoms lie beside a dilute defect, so a shift doesn't show that its peak could be seen. A small v is a vacancy.", "lab_check": "This method missed its lab check, whose mark was a mean miss of 25%. On 36 shifts of a host's atom with one or two known bonds changed, r²SCAN's mean miss was 0.63 eV, or 56% of the measured shifts' mean size (59% in HSE06 and 52% in PBEsol). Of the 34 that were measured at 0.3 eV or more, it gave 33 the right sign and 1 almost no shift, but it gave the smaller shift of Si–H in silicon the wrong sign. All are lines of O, C, Si, Ge or As, so no metal's line was checked, and none was measured at a lone defect in a bulk crystal. They are of the same bond at a surface, at an interface or in a film, where its strain, screening and charge differ. Our shift was too large in 13 of the 14 where our defect was charged (mostly O–H), and too small in 15 of the 22 where it was neutral. On 6 shifts between two forms of a guest, mostly in heavily doped or implanted samples, r²SCAN's mean miss was 2.55 eV (89%), with every sign right. Most of that miss is from two shifts in SiO₂ between forms of opposite charge, which it made about 2.5 times too large.", "known_error": "In our tests in r²SCAN, a cell about twice as large moved 35 shifts at 16 charged defects by a mean 0.02 eV (1.5% of their mean size) and at most 0.08, and 12 shifts at 6 neutral ones by a mean 0.04 eV (6%) and at most 0.15, at a deep defect in silicon. A cutoff of 600 eV with harder PAW files for the light elements moved 20 shifts by a mean 0.01 eV (0.7%). Like atoms' core levels in the perfect cells differ by up to 0.04 eV, and mostly by under 0.01, so a shift of under 0.1 eV means little. Searching 61 defects again, with three times the random moves, found a lower state at 7 of their 183 stable charges (4%).", "notes": ["La's own line isn't given, as charge that falls into its 4f shell splits that line.", "In our tests on a few gas molecules, the frozen core of this PAW file for P made P 2p shifts about 8% larger than all-electron ΔSCF's in PySCF.", "In our tests on a few gas molecules, the frozen core of this PAW file for Si made Si 2p shifts about 10% larger than all-electron ΔSCF's in PySCF with bonds to F or Cl, and about 20% with bonds to O."], "lines": [{"line": "P 2p", "atom": "P1", "which": "the defect's own P", "neighbours_in_r²SCAN": "3 O at 1.56 to 1.58 Å and 1 Si at 2.30 Å", "Bader_charge_in_r²SCAN_e": 2.31, "against": "the line of P_Si(+1) in the same crystal", "shift_eV": {"r²SCAN": -3.02, "HSE06": -3.04, "PBEsol": -2.8}, "agreement_between_methods": "The three methods agree on the sign. They span 0.24 eV, or 8% of their mean size.", "parts_in_r²SCAN_eV": {"initial_state": -2.7, "screening": -0.32}, "alignment_and_images_included_in_r²SCAN_eV": -0.66, "reference_sites_in_r²SCAN": [{"neighbours": "4 O at 1.54 Å", "Bader_charge_e": 3.75}]}, {"line": "O 1s", "atom": "O3", "which": "the O whose bonds the defect changes most, or one of several such, which is on or near a site of its own, 1.5 Å from the nearest part of the defect", "neighbours_in_r²SCAN": "1 P at 1.57 Å, 1 Zr at 2.25 Å and 1 La at 2.35 Å", "Bader_charge_in_r²SCAN_e": -1.47, "against": "the line of O in the perfect crystal", "shift_eV": {"r²SCAN": -0.46, "HSE06": -0.49, "PBEsol": -0.46}, "agreement_between_methods": "The three methods agree on the sign. They span 0.03 eV, or 6% of their mean size.", "parts_in_r²SCAN_eV": {"initial_state": -0.42, "screening": -0.04}, "alignment_and_images_included_in_r²SCAN_eV": -0.41, "reference_sites_in_r²SCAN": [{"neighbours": "1 Si at 1.62 Å and 2 Zr at 2.13 to 2.28 Å", "Bader_charge_e": -1.48}]}, {"line": "Si 2p", "atom": "Si7", "which": "the Si whose bonds the defect changes most, or one of several such, which is on or near a site of its own, 2.3 Å from the nearest part of the defect", "neighbours_in_r²SCAN": "4 O at 1.67 to 1.71 Å and 1 P at 2.30 Å", "Bader_charge_in_r²SCAN_e": 3.13, "against": "the line of Si in the perfect crystal", "shift_eV": {"r²SCAN": -0.72, "HSE06": -0.71, "PBEsol": -0.69}, "agreement_between_methods": "The three methods agree on the sign. They span 0.03 eV, or 4% of their mean size.", "parts_in_r²SCAN_eV": {"initial_state": -0.4, "screening": -0.32}, "alignment_and_images_included_in_r²SCAN_eV": -0.39, "reference_sites_in_r²SCAN": [{"neighbours": "4 O at 1.62 Å", "Bader_charge_e": 3.19}]}], "structure_in_r²SCAN": {"shape": "One P lies between the sites, with 3 O at 1.56 to 1.58 Å and 1 Si at 2.30 Å. One La lies on an 8-fold site of Zr, with 8 O at 2.31 to 2.47 Å. A 4-fold site of Si is empty, 1.14 Å from the P and 3.61 Å from the La. Those two atoms are 3.72 Å apart.", "largest_force_eV_per_Å": 0.02, "triplet_above_the_closed_shell_at_this_structure_and_k_point_eV": 3.83, "nearest_and_most_shifted_atoms": {"columns": "atom, x, y and z (Å from the defect's middle), Bader charge (e), and initial-state shift (eV; O 1s, P 2p, Si 2p and Zr 3d) from its own site in the perfect crystal, or for one of the defect's own atoms from its reference", "rows": ["P1 0.685 -1.188 0.176 +2.31 -2.70", "La2 -0.350 2.237 -0.834 +2.22 –", "O3 -0.220 -0.083 -0.467 -1.47 -0.42", "O4 0.886 -1.099 1.725 -1.47 +0.14", "O5 -0.172 -2.398 -0.359 -1.46 -0.15", "O6 -1.625 -1.038 1.904 -1.19 -1.93", "Si7 2.778 -1.079 -0.781 +3.13 -0.40", "O8 -2.631 2.268 -1.219 -1.50 -0.88", "O9 -0.330 4.525 -0.454 -1.49 -0.84", "O10 1.948 2.190 -1.227 -1.50 -0.88", "O11 -1.635 2.272 1.260 -1.50 -0.79", "O12 0.959 2.241 1.252 -1.51 -0.77", "O13 -0.330 3.550 -2.929 -1.51 -0.69", "O14 -0.356 0.970 -2.959 -1.50 -0.62", "O15 1.759 -1.052 -2.127 -1.44 -0.51", "O16 3.167 -2.327 0.261 -1.46 -0.67", "Zr17 -0.456 -1.053 3.549 +2.73 -0.92", "Zr18 -3.540 -1.039 2.188 +2.69 -1.17", "O19 4.100 -1.046 -1.869 -1.45 -0.86"]}, "references": {"P_Si(+1)": "One P lies on a 4-fold site of Si, with 4 O at 1.54 Å."}, "primitive_cell_Å": ["3.3114 3.3114 2.9940", "-3.3114 -3.3114 2.9940", "3.3114 -3.3114 -2.9940"], "supercell_matrix": [[-3, -2, -2], [2, 0, -1], [0, -1, 2]], "nearest_image_Å": 13.8}, "run_times": ["r²SCAN relaxation in VASP, with core levels and a triplet's single point, 2 runs (180 atoms): 1,321 to 2,484 s each on 16 vCPUs (AMD EPYC).", "r²SCAN relaxation of the perfect cell in VASP, with core levels (180 atoms): 726 s on 16 vCPUs (AMD EPYC).", "r²SCAN single point in VASP, and its Bader charges in critic2, 3 runs (180 atoms): 317 to 468 s each on 16 vCPUs (Intel Xeon).", "r²SCAN single points without a core hole and with each, in VASP, from a semilocal warm-up, 4 runs (180 atoms): 454 to 1,520 s each on 16 vCPUs (AMD EPYC).", "HSE06 single point without a core hole, in VASP, from a semilocal warm-up, 3 runs (180 atoms): 1,585 to 2,840 s each on 16 vCPUs (AMD EPYC).", "HSE06 single point with a core hole, in VASP, from a semilocal warm-up, 6 runs (180 atoms): 1,510 to 3,420 s each on 16 vCPUs (AMD EPYC, Intel Xeon).", "PBEsol single points without a core hole and with each, in VASP, from a semilocal warm-up, 4 runs (180 atoms): 291 to 1,045 s each on 16 vCPUs (AMD EPYC, Intel Xeon).", "PBEsol single point without a core hole, in VASP, from a semilocal warm-up (180 atoms): 254 s on 16 vCPUs (AMD EPYC)."]}